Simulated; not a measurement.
{"formula": "Ca6CuAg3", "space_group": "P2_1/m", "property": "Bader charges", "method": {"name": "r²SCAN, with Bader's analysis of the density", "program": "our DFT code", "known_error": "In our tests on over 100 crystals, our DFT code's and VASP's mean charges of an element differed by 0.01 e in the median, and by about 0.3 e at most, in perchlorates, where our DFT code's match a calculation with all the electrons."}, "notes": ["Sites are numbered by element in the order of the structure's list, and are given only where an element's atoms differ by 0.05 e or more.", "A Bader charge is not an oxidation state: in a salt it's usually smaller, and in an alloy it also counts how the atoms share the space.", "Our own script averages the atoms' charges, and gives any maximum of the density on a bond between two like atoms of a non-metal or metalloid to those atoms.", "Electrons between the atoms, as in an electride, count as an atom's unless the density has a maximum there."], "values": {"mean_charges_e": {"Ca": 1.24, "Cu": -1.79, "Ag": -1.89}, "charges_of_unlike_sites_e": {"Ca1": 1.18, "Ca2": 1.25, "Ca3": 1.25, "Ca4": 1.33, "Ca5": 1.26, "Ca6": 1.2, "Ag1": -2.04, "Ag2": -1.51, "Ag3": -2.11}, "mean_basin_volumes_Å3": {"Ca": 18.9, "Cu": 39.8, "Ag": 48.4}}, "structure": {"cell": {"a": 11.202, "b": 4.217, "c": 13.564, "beta": 111.32}, "sites": [["Ca", "2e", 0.0191, 0.25, 0.3835], ["Ca", "2e", 0.0735, 0.25, 0.9036], ["Ca", "2e", 0.4045, 0.25, 0.5783], ["Ca", "2e", 0.6546, 0.25, 0.8952], ["Ca", "2e", 0.66, 0.25, 0.2078], ["Ca", "2e", 0.7435, 0.25, 0.6725], ["Cu", "2e", 0.4163, 0.25, 0.2794], ["Ag", "2e", 0.1561, 0.25, 0.1569], ["Ag", "2e", 0.4093, 0.25, 0.9676], ["Ag", "2e", 0.803, 0.25, 0.4644]], "relaxed_in": "r²SCAN", "starting_structure": "a calculated one from the Alexandria database"}, "ground_state": {"method": "r²SCAN", "program": "our DFT code", "energy_above_hull_meV_per_atom": 80, "magnetic_order": "none"}, "run_times": {"this_property": ["Our DFT code, r²SCAN single point with Bader charges (20 atoms, 144 k-points): 63 s on 16 vCPUs (Intel Xeon)."]}}